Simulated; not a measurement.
{"formula": "KFe(SO5)(SO4)", "space_group": "P2_1/m", "property": "band gap", "method": {"name": "HSE06, without phonons or spin–orbit coupling", "program": "dft", "known_error": "In our tests on 44 magnetic insulators of 3d metals, HSE06 missed the measured gap, mostly an edge of absorption, by 0.7 eV on average, and was usually too wide."}, "notes": ["Whether the gap is direct is judged in the zone of the magnetic cell, which is twice as large as the crystal's primitive cell and folds its bands.", "Excitations within a partly filled d shell can absorb light far below this gap.", "The remaining notes are on the crystal's structure and ground state.", "r²SCAN+U can choose the wrong magnetic order, or give one to a crystal that really has none."], "structure": {"cell": {"a": 8.109, "b": 5.194, "c": 8.725, "beta": 91.18}, "sites": [["K", "2e", 0.0307, 0.25, 0.227], ["Fe", "2e", 0.5041, 0.25, 0.2428], ["S", "2e", 0.2357, 0.25, 0.6503], ["S", "2e", 0.6929, 0.25, 0.9021], ["O", "2e", 0.0583, 0.25, 0.641], ["O", "2e", 0.2793, 0.25, 0.4721], ["O", "2e", 0.4549, 0.25, 0.4552], ["O", "2e", 0.5672, 0.25, 0.0213], ["O", "2e", 0.8608, 0.25, 0.9625], ["O", "4f", 0.3043, 0.0168, 0.7198], ["O", "4f", 0.3323, 0.5183, 0.1969]], "relaxed_in": "r²SCAN+U (U = 2.5 eV on Fe)", "starting_structure": "a calculated one from the Alexandria database"}, "values": {"band_gap_eV": 2.77, "gap_type": "direct", "least_direct_gap_eV": 2.77, "sizes_of_the_largest_moments_within_atomic_spheres_μB": {"Fe": 3.96, "O": 0.2}}, "ground_state": {"method": "r²SCAN+U", "program": "dft", "energy_above_hull_meV_per_atom": 124, "band_gap_eV": 1.65, "magnetic_order": "antiferromagnetic"}, "run_times": {"this_property": ["HSE06 single point with band energies (52 atoms, 12 k-points, bands at 6 k-points, spin-polarised): 1.9 min on 32 vCPUs (Intel Xeon)."]}}